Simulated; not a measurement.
{"formula": "TeO2", "space_group": "Ima2", "property": "surface energy and band edges", "of": {"face": "(0 0 1)", "terminations": ["O, with TeO at 0.37 Å beneath it as cut", "TeO2, with TeO at 1.35 Å beneath it as cut"]}, "method": {"name": "r²SCAN on a slab", "program": "dft"}, "notes": ["The cut breaks 2.2 Te–O (2.05 Å) bonds per nm², for the two new faces together.", "The slab's two sides differ, so its energy and stress are their means, and any pair of numbers is in the order of the terminations.", "The slab is bare and stoichiometric. A learned potential (PET-OMat) chose its cut.", "The values leave out spin–orbit coupling.", "The remaining notes are on the crystal's structure and ground state.", "The gap in r²SCAN is typically 20 to 30% too narrow, by our tests.", "With spin–orbit coupling a gap in r²SCAN is usually too narrow, so it needn't be nearer the real one than the gap without."], "caution": "Some of these results are doubtful; see the notes after them.", "values": {"mean_surface_energy_J_per_m2": null, "ionisation_energy_eV": null, "electron_affinity_eV": null}, "structure": {"cell": {"a": 6.885, "b": 13.096, "c": 4.502}, "sites": [["Te", "4b", 0.25, 0.127, 0], ["Te", "4b", 0.25, 0.6437, 0.2071], ["O", "4b", 0.25, 0.5146, 0.517], ["O", "4b", 0.25, 0.7048, 0.5908], ["O", "8c", 0.0556, 0.148, 0.7104]], "relaxed_in": "r²SCAN", "starting_structure": "a calculated one from the Alexandria database", "slab": {"atoms": 96, "thickness_A": 18.0, "surface_cell": {"a": 6.88, "b": 13.1, "gamma": 90.0}}}, "ground_state": {"method": "r²SCAN", "program": "dft", "energy_above_hull_meV_per_atom": 35, "magnetic_order": "none"}, "notes_on_the_results": {"notes": ["As cut, the slab has an electric field inside, from a polar cut or from charge that passes between its sides, and it wasn't relaxed. Another termination of this face needn't have one. Such a field tilts a slab's levels, and makes its energy depend on its thickness. So its figures are unreliable, and none is given as a value.", "The remaining notes are on the crystal's structure and ground state.", "The crystal lies 35 meV per atom above another structure of this formula, a measured one (COD 1520934) in space group P2_12_12_1.", "Another structure of this formula, a measured one (COD 1530871) in space group P4_32_12, lies 34 meV per atom below the crystal."], "on_the_method": {"known_error": "None applies, since it gives no value."}}, "run_times": {"this_property": ["The learned potential PET-OMat, first guess at the structure, which DFT may not use (12 atoms): 11 s on 4 vCPUs (Intel Xeon).", "The learned potential PET-OMat, screening and relaxations of candidate slabs, 4 runs (at most 128 atoms): from 1.8 min (1 face) to 9.5 min (13 faces) on 16 vCPUs (AMD EPYC), summing to 19 min.", "r²SCAN relaxation in a fixed cell, 6 runs (cell with vacuum): from 10 s (24 atoms, 12 k-points, 6 steps) to 34 s (36 atoms, 16 k-points, 11 steps) on 16 vCPUs, summing to 2.1 min.", "r²SCAN single point, 12 runs: from 9 s (12 atoms, 54 k-points) to 47 s (36 atoms, 15 k-points, cell with vacuum) on 4 vCPUs, summing to 5.0 min.", "r²SCAN single point, 14 runs: from 14 s (12 atoms, 1,024 k-points) to 20 min (192 atoms, 20 k-points, cell with vacuum) on 16 vCPUs, summing to 49 min.", "r²SCAN single point with band energies, 3 runs (36 atoms, 15 k-points, cell with vacuum): from 26 s (bands at 26 k-points) to 46 s (bands at 22 k-points) on 16 vCPUs, summing to 1.9 min.", "r²SCAN single point with band energies, 2 runs (12 atoms, bands at 1 k-point): 5 s (32 k-points) and 5 s (45 k-points) on 4 vCPUs (AMD EPYC).", "HSE06 single point with band energies (12 atoms, 32 k-points, bands at 5 k-points): 14 s on 16 vCPUs (AMD EPYC).", "HSE06 single point, 2 runs (24 atoms, cell with vacuum): 17 s (6 k-points) and 47 s (9 k-points) on 16 vCPUs.", "Together these used 20 vCPU-hours.", "These runs were for 7 cuts of its faces together."]}}